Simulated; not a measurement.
{"property": "core-level binding energies and their shifts (XPS)", "surface": "amorphous InGaZnO₄ with 6.9 OH per nm²", "species": "What this step leaves on the surface.", "step": "Co-reactant's ligand exchange, on amorphous InGaZnO₄ with 6.9 OH per nm²: first MoF₆ binds at O–H and loses F as HF; and in this step H₂O replaces the grafted group's F with OH, releasing HF", "equation": "O–MoF₅* + H₂O → O–MoF₄(OH)* + HF", "notation": "A star marks what is bound to the surface. The atoms before a grafted atom count the surface's hydrogens that its ligands have taken, and it may be bonded to more.", "molecules": ["MoF₆, molybdenum hexafluoride", "H₂O, water", "HF, hydrogen fluoride"], "structure_from": "r²SCAN+rVV10 in our DFT code relaxed it, after a search with a learned potential. In that functional the step's energy is -0.02 eV, where a negative one is downhill. That doesn't show that the step occurs, and the product may have lower forms.", "series": ["Core levels after a step on several surfaces: first MoF₆ binds at X–H and loses F as HF; and in this step H₂O replaces the grafted group's F with OH, releasing HF, changing the surface", "Core levels after a step on amorphous InGaZnO₄ with 6.9 OH per nm²: first MF₆ binds at O–H and loses F as HF; and in this step H₂O replaces the grafted group's F with OH, releasing HF, changing the central atom M"], "slab": "The slab was cut from a glass that the learned potential PET-MAD-S 1.6 quenched from the melt, and that r²SCAN+rVV10 relaxed to zero stress. Its lower part is held, and carries three split water molecules. That potential placed the water, and annealed the slab, and r²SCAN+rVV10 then chose among several forms. Here its cell has 56 O, 12 Zn, 12 In, 12 Ga, 14 H, Mo and 4 F in all, on 1.16 nm², which makes 0.86 of the added species per nm². This is one patch of 1.2 nm² of one glass, whose sites differ from each other and from other patches'. The clean face is metastable, as a rearranged form of a slab of 105 atoms lies about 0.4 eV lower in r²SCAN+rVV10.", "definition": "A binding energy is the energy that takes one electron out of that atom's core shell, with the other electrons relaxed and the nuclei held, as in the main line of an X-ray photoelectron spectrum (XPS). It counts from the clean face's vacuum level, with the substrate's own lines held where they are on the clean face, as spectra are aligned in practice. A measured spectrum counts from the sample's Fermi level, and so lies several eV lower, so it's the distances between the lines here, the substrate's included, that compare with one. A shift is this line less the other, so that a positive one is a higher binding energy. Its initial-state part is the change in the depth of the shell's Kohn–Sham level without a hole, and its final-state part is the rest, which is negative where the hole is better screened. Satellites, multiplets and vibrations are left out.", "method": "Plane-wave PAW DFT in VASP 6.6.1, in r²SCAN, HSE06 and PBEsol, all on that one structure, with a cutoff of 450 eV, real-space projectors, Gaussian smearing of 0.05 eV, the Γ point, and the Coulomb kernel cut off across the vacuum. The PAW files are O, Zn, In_d, Ga_d, H, Mo_sv and F. Each energy is the difference of two self-consistent total energies, with and without the hole (ΔSCF). The hole is spherical and has no spin, and the rest of the core is frozen. The runs have no spin. The electron leaves the slab. Our own classical correction turns the thin slab, with a hole in every cell, into a thick solid with one hole. It treats the hole as a charge in a layered dielectric (after Komsa and Pasquarello, Phys. Rev. Lett. 110, 095505, 2013), whose permittivity is the slab's own answer to a field in r²SCAN. With a hole the bands' fillings are held, with few or no empty bands, so VASP's warnings of too few bands and of their order are expected. The energy is minimised until a step gains under 3 meV, or for at most 16 steps (twice, if those still gain over 30), in PBEsol from the ground state's orbitals, and then in each other functional from the last one's. That aims at the state which grows out of the ground state, though where the hole pulls an empty level down, electrons can drift into it. Charges are Bader's, from critic2, and count the hole's own. They're only a rough guide to a shift, since a hole makes its atom's basin swell, and the border between two atoms of one element moves easily. So a species' gain of Bader electrons overstates what the hole draws from the slab, most of all where its atom is bonded to the surface. A bond here is a distance within about 0.4 Å of the sum of two covalent radii.", "scale": "", "known_errors": "Our lab check was on OH, water and small molecules on oxides, half of them on TiO₂. r²SCAN missed 14 measured shifts between two lines of one element in one sample by 0.30 eV on average, or 11% of their mean size (HSE06 by 0.31 eV and PBEsol by 0.29 eV), and by 1.1 at most, and had the right sign in 14 of the 14 of 0.2 eV or more. It missed 4 distances between lines of unlike elements by 0.34 eV on average, or 0.16% (HSE06 by 0.26 eV and PBEsol by 0.53 eV), and by 0.5 at most. That met our own marks. It had no case like this one, with such a species on this sort of substrate, so these values' errors may be larger. A transition metal's own line in a compound is less sure: r²SCAN missed 6 measured shifts of Ti, Cr, Fe and Co between gases by 0.45 eV on average, or 18% (HSE06 by 0.30 eV). The scale of Mo, Ga, In and Zn is set in a metallic crystal, and carries over to other materials less well. On such scales r²SCAN's binding energies of gases were off from measurements by -0.1 to +0.1 eV for Sn, -1.2 to -0.3 eV for Ti, -1.1 to -0.3 eV for Cr, +0.3 to +0.4 eV for Fe and +0.2 to +0.9 eV for Co (at most 0.3%), and no other element was tested. A distance between such a line and another element's has that error too, and shifts between like compounds should be surer. On the molecules by which we chose the PAW files, r²SCAN's shifts differed on average from those of all-electron PySCF, whose whole core relaxes, by 0.17 eV for Mo (3%; 4 molecules; 0.04 eV in the final-state part alone), 0.03 eV for O (2%; 8 molecules; 0.05 eV in the final-state part alone), 0.03 eV for F (3%; 8 molecules; 0.01 eV in the final-state part alone), 0.04 eV for Ga (2%; 4 molecules; 0.29 eV in the final-state part alone), 0.04 eV for In (2%; 3 molecules; 0.08 eV in the final-state part alone) and 0.14 eV for Zn (6%; 3 molecules; 0.29 eV in the final-state part alone). In tests on a few insulators and semiconductors, a line moved by 0.03 eV on average and 0.16 at most with the holes twice as far apart, at the same coverage (21 holes, in PBEsol); by 0.03 eV on average and 0.10 at most with a thicker slab (9 holes, in PBEsol); by 0.01 eV on average and 0.08 at most with a finer k-mesh (15 holes, in PBEsol); by 0.03 eV on average and 0.13 at most with a cutoff of 600 eV and exact projectors (9 holes, in r²SCAN). Between our thin slabs of one compound, the distance of the substrate's own lines from each other varies by up to about 0.4 eV (0.7 in SrTiO₃). No shift of a surface species from a free molecule was checked against measurements, and such a one also has the error of the face's vacuum level. The lines are for this coverage, and include the field of the species in the other cells. In three PBEsol tests outside metals, a quarter of the coverage moved a line by 0.14 to 0.37 eV, or 14 to 27% of the species' change to the vacuum level. A line also depends on its structure: bonds 0.02 Å shorter moved one molecule's Hf 4f by 0.22 eV.", "substrate": {"about": "Its own lines are of a hole on one atom near the clean slab's middle, which is only 5 Å under its outermost atoms, moved by their initial-state shifts to the mean of that element's atoms there.", "binding_energy_eV": {"In 3d5/2": {"r²SCAN": 448.97, "HSE06": 449.05, "PBEsol": 448.82}, "Ga 2p3/2": {"r²SCAN": 1121.72, "HSE06": 1121.84, "PBEsol": 1121.49}, "Zn 2p3/2": {"r²SCAN": 1025.85, "HSE06": 1025.97, "PBEsol": 1025.75}, "O 1s": {"r²SCAN": 534.55, "HSE06": 534.54, "PBEsol": 534.64}}, "standard_deviation_of_those_atoms'_levels_in_r²SCAN_eV": {"In": 0.35, "Ga": 0.36, "Zn": 0.21, "O": 0.43}, "electronic_permittivity_in_the_slab's_middle_in_r²SCAN": 4.0, "change_of_the_vacuum_level_from_the_clean_face's_in_r²SCAN_eV": 0.46}, "lines": [{"line": "Mo 3d5/2", "atom": "Mo1", "which_is": "Mo in F4HMoO, bonded to 4 F and O, and to 2 O of the surface", "atoms_like_it_with_itself": 1, "bond_lengths_ang": {"F": [1.88, 1.9, 1.92, 1.94], "O": [2.11], "surface O": [1.78, 2.04]}, "height_over_the_clean_face's_outermost_heavy_atom_ang": 0.0, "rerun": "So r²SCAN and HSE06 were run again from r²SCAN's own ground state, which stops sooner, with less of that transfer, and those are the values here. Where a transfer is real, the first value may be the better one. PBEsol's correction for the images takes the new dipole too. At first r²SCAN gave 238.60 eV.", "doubt": "Its energy was slow to settle, probably as electrons drifted into a level that the hole pulls down. So every functional's value may include some or all of that transfer, and a measured line may be split, or lie higher. The functionals differ by over 1 eV, which is far more than usual.", "binding_energy_eV": {"r²SCAN": 238.91, "HSE06": 240.01, "PBEsol": 238.2}, "shifts": [{"from": "free MoF6's Mo bonded to 6 F", "eV": {"r²SCAN": -4.76, "HSE06": -4.82, "PBEsol": -4.71}, "initial-state_part_in_r²SCAN_eV": -2.36, "final-state_part_in_r²SCAN_eV": -2.4}], "in_r²SCAN": {"bader_charge_without_and_with_the_hole_e": [3.02, 2.69], "species'_gain_of_bader_electrons_with_the_hole": 0.82, "correction_for_the_hole's_images_already_included_eV": 2.66}}, {"line": "O 1s", "atom": "O2", "which_is": "O in F4HMoO, bonded to H and Mo, and to Ga of the surface", "atoms_like_it_with_itself": 1, "bond_lengths_ang": {"H": [0.96], "Mo": [2.11], "surface Ga": [1.92]}, "height_over_the_clean_face's_outermost_heavy_atom_ang": 0.5, "binding_energy_eV": {"r²SCAN": 537.4, "HSE06": 537.52, "PBEsol": 537.34}, "shifts": [{"from": "the substrate's own line", "eV": {"r²SCAN": 2.85, "HSE06": 2.99, "PBEsol": 2.69}, "initial-state_part_in_r²SCAN_eV": 1.64, "final-state_part_in_r²SCAN_eV": 1.21}, {"from": "free H2O's O bonded to 2 H", "eV": {"r²SCAN": -2.5, "HSE06": -2.38, "PBEsol": -2.56}, "initial-state_part_in_r²SCAN_eV": 0.81, "final-state_part_in_r²SCAN_eV": -3.31}], "in_r²SCAN": {"bader_charge_without_and_with_the_hole_e": [-1.19, -0.82], "species'_gain_of_bader_electrons_with_the_hole": 0.29, "correction_for_the_hole's_images_already_included_eV": 2.86}}, {"line": "F 1s", "atom": "F3", "which_is": "F in F4HMoO, bonded to Mo", "atoms_like_it_with_itself": 4, "bond_lengths_ang": {"Mo": [1.9]}, "hydrogen_bonds": ["accepted from O, 1.85 Å from the H"], "height_over_the_clean_face's_outermost_heavy_atom_ang": 0.5, "binding_energy_eV": {"r²SCAN": 689.47, "HSE06": 689.56, "PBEsol": 689.42}, "shifts": [{"from": "free MoF6's F bonded to Mo", "eV": {"r²SCAN": -3.67, "HSE06": -3.65, "PBEsol": -3.67}, "initial-state_part_in_r²SCAN_eV": -2.42, "final-state_part_in_r²SCAN_eV": -1.25}], "in_r²SCAN": {"bader_charge_without_and_with_the_hole_e": [-0.61, 0.03], "species'_gain_of_bader_electrons_with_the_hole": 0.32, "range_of_the_like_atoms'_initial-state_shifts_from_this_one_eV": [-0.14, 0.13], "correction_for_the_hole's_images_already_included_eV": 2.85}}, {"line": "O 1s", "atom": "O4", "which_is": "surface O bonded to H and Ga, and to Mo of the species", "atoms_like_it_with_itself": 1, "bond_lengths_ang": {"H": [0.97], "Ga": [2.0], "species Mo": [2.04]}, "hydrogen_bonds": ["donated to O, 2.27 Å from the H"], "height_over_the_clean_face's_outermost_heavy_atom_ang": -1.4, "binding_energy_eV": {"r²SCAN": 536.8, "HSE06": 536.91, "PBEsol": 536.71}, "shifts": [{"from": "the substrate's own line", "eV": {"r²SCAN": 2.25, "HSE06": 2.37, "PBEsol": 2.07}, "initial-state_part_in_r²SCAN_eV": 1.37, "final-state_part_in_r²SCAN_eV": 0.88}], "in_r²SCAN": {"bader_charge_without_and_with_the_hole_e": [-1.19, -0.82], "correction_for_the_hole's_images_already_included_eV": 2.7}}, {"line": "Ga 2p3/2", "atom": "Ga5", "which_is": "surface Ga bonded to 4 O, and to O of the species", "atoms_like_it_with_itself": 1, "bond_lengths_ang": {"O": [1.85, 1.86, 1.91, 2.0], "species O": [1.92]}, "height_over_the_clean_face's_outermost_heavy_atom_ang": -1.1, "binding_energy_eV": {"r²SCAN": 1122.24, "HSE06": 1122.41, "PBEsol": 1122.0}, "shifts": [{"from": "the substrate's own line", "eV": {"r²SCAN": 0.52, "HSE06": 0.56, "PBEsol": 0.51}, "initial-state_part_in_r²SCAN_eV": 0.05, "final-state_part_in_r²SCAN_eV": 0.47}], "in_r²SCAN": {"bader_charge_without_and_with_the_hole_e": [1.95, 2.36], "correction_for_the_hole's_images_already_included_eV": 2.69}}, {"line": "O 1s", "atom": "O6", "which_is": "surface O bonded to Ga, and to Mo of the species", "atoms_like_it_with_itself": 1, "bond_lengths_ang": {"Ga": [1.91], "species Mo": [1.78]}, "height_over_the_clean_face's_outermost_heavy_atom_ang": -0.6, "rerun": "So r²SCAN and HSE06 were run again from r²SCAN's own ground state, which stops sooner, with less of that transfer, and those are the values here. Where a transfer is real, the first value may be the better one. PBEsol's correction for the images takes the new dipole too. At first r²SCAN gave 536.30 eV.", "doubt": "Its energy was slow to settle, probably as electrons drifted into a level that the hole pulls down. So every functional's value may include some or all of that transfer, and a measured line may be split, or lie higher. ", "binding_energy_eV": {"r²SCAN": 536.48, "HSE06": 536.67, "PBEsol": 536.4}, "shifts": [{"from": "the substrate's own line", "eV": {"r²SCAN": 1.94, "HSE06": 2.13, "PBEsol": 1.76}, "initial-state_part_in_r²SCAN_eV": 1.92, "final-state_part_in_r²SCAN_eV": 0.02}], "in_r²SCAN": {"bader_charge_without_and_with_the_hole_e": [-0.98, -0.66], "correction_for_the_hole's_images_already_included_eV": 2.76}}], "agreement_of_the_functionals": {"shifts_whose_sign_they_agree_on": 7, "shifts_whose_sign_they_disagree_on": 0, "their_mean_span": "0.19 eV, or 7% of the shifts' mean size"}, "clean_face's_top_atoms'_binding_energies_in_r²SCAN_eV": ["O bonded to H, Ga and In, 2.7 Å deep: 535.99", "O bonded to H, Ga and In, 0.3 Å deep: 537.20", "Ga bonded to 4 O, 2.0 Å deep: 1121.90", "Ga bonded to 4 O, 2.5 Å deep: 1122.23", "O bonded to H and Ga, 0.0 Å deep: 536.09", "O bonded to H and Ga, 0.4 Å deep: 536.46", "O bonded to H and 2 Zn, 1.8 Å deep: 536.45", "O bonded to H, In and Zn, 0.5 Å deep: 535.83", "Ga bonded to 5 O, 1.8 Å deep: 1122.26"], "structure": {"about": "In Å, with z along the outward normal. The atoms with lines are numbered, and the rest of the species and the slab's nearest atoms follow.", "cell_ang": [[10.829, 0.0, 0.0], [0.318, 10.751, 0.0], [0.0, 0.0, 24.0]], "atoms": ["Mo1 0.00 0.00 0.00", "O2 1.99 -0.44 0.53", "F3 -1.70 0.70 0.50", "O4 1.08 -0.97 -1.44", "Ga5 3.00 -0.52 -1.10", "O6 0.53 1.59 -0.59", "F -0.56 -1.77 0.47", "F 0.19 0.34 1.84", "F -1.15 -0.29 -1.54", "H 2.26 -0.02 1.35", "H 0.68 -0.96 -2.32", "O 3.70 -1.99 -1.97", "H -2.42 1.60 -0.95", "O 2.96 1.07 -2.08", "H -1.52 -2.98 -0.58", "O 4.83 -0.21 -0.61", "Ga 1.58 2.24 -2.05", "Zn -1.43 1.67 -3.32", "O -2.71 1.85 -1.84", "Zn 4.84 1.56 -1.26", "H 7.14 0.45 -2.36", "O 0.51 1.59 -3.39", "O -1.74 -3.68 -1.23", "Ga 5.60 -1.52 -1.79", "O 1.72 -1.16 -4.32", "O -1.18 -2.26 -3.90", "O 1.14 -3.94 -2.57", "O 6.61 -0.26 -2.80", "O 2.15 3.92 -2.35", "O -2.16 0.43 -4.65", "Ga 2.94 -3.54 -2.56", "Ga -0.71 -3.62 -2.78", "Ga 1.66 0.67 -4.50", "In -3.15 -1.45 -4.26"]}, "run_times": ["the ground state of a slab in VASP, in PBEsol and then r²SCAN and then HSE06, with its answer to a field (111 atoms): 2,030 s on 16 vCPUs (Intel Xeon).", "a core hole of a slab in VASP, in PBEsol and then r²SCAN and then HSE06, 6 runs (111 atoms): 997 to 1,807 s each on 16 vCPUs (AMD EPYC, Intel Xeon).", "a core hole of a slab in VASP, in r²SCAN and then HSE06, 2 runs (111 atoms): 1,041 to 1,876 s each on 16 vCPUs (AMD EPYC, Intel Xeon)."]}